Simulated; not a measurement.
{"formula": "C9H12O5", "space_group": "P-1", "property": "band gap", "method": {"name": "HSE06, without phonons or spin–orbit coupling, but for the values that name the coupling", "program": "dft", "known_error": "In our tests on crystals of molecules or rare-gas atoms, HSE06's gap was 2 to 4.6 eV narrower than our G₀W₀'s and 3.8 narrower than one measured band gap, though 0.3 above one edge of absorption."}, "notes": ["Coordinates of k are in the reciprocal axes of the conventional cell."], "structure": {"cell": {"a": 5.568, "b": 7.619, "c": 10.235, "alpha": 101.99, "beta": 96.64, "gamma": 90.94}, "sites": [["C", "2i", -0.0037, 0.1573, 0.1489], ["C", "2i", 0.1654, 0.1399, 0.8219], ["C", "2i", 0.1631, 0.7137, 0.6016], ["C", "2i", 0.1566, 0.4498, 0.1623], ["C", "2i", 0.222, 0.945, 0.8265], ["C", "2i", 0.2645, 0.0457, 0.6233], ["C", "2i", 0.305, 0.8761, 0.6842], ["C", "2i", 0.4, 0.2514, 0.8291], ["C", "2i", 0.4716, 0.1833, 0.6855], ["H", "2i", 0.0352, 0.1962, 0.8888], ["H", "2i", 0.1028, 0.5821, 0.2097], ["H", "2i", 0.2, 0.4707, 0.5067], ["H", "2i", 0.2047, 0.449, 0.0619], ["H", "2i", 0.2234, 0.0199, 0.5144], ["H", "2i", 0.3095, 0.4085, 0.2238], ["H", "2i", 0.3698, 0.9335, 0.9037], ["H", "2i", 0.3632, 0.3942, 0.8468], ["H", "2i", 0.3518, 0.876, 0.3138], ["H", "2i", 0.4708, 0.2909, 0.6299], ["H", "2i", 0.4955, 0.8454, 0.6935], ["H", "2i", 0.463, 0.7711, 0.0913], ["O", "2i", 0.0511, 0.6691, 0.8456], ["O", "2i", 0.0609, 0.1236, 0.6844], ["O", "2i", 0.0587, 0.2918, 0.4256], ["O", "2i", 0.1895, 0.0952, 0.1264], ["O", "2i", 0.2999, 0.5797, 0.5608]], "relaxed_in": "r²SCAN+rVV10", "starting_structure": "a measured one from the Crystallography Open Database"}, "values": {"band_gap_eV": 6.2, "gap_type": "direct", "valence_top_at": "zone-boundary point k = (0, 0.5, −0.5)", "conduction_bottom_at": "zone-boundary point k = (0, 0.5, −0.5)", "least_direct_gap_eV": 6.2, "band_gap_with_spin_orbit_eV": 6.2}, "ground_state": {"method": "r²SCAN+rVV10", "program": "dft", "energy_above_hull_meV_per_atom": 192, "band_gap_eV": 4.87, "magnetic_order": "none"}, "notes_on_the_results": {"notes": ["Spin–orbit coupling doesn't change the gap in r²SCAN on this structure, and so is taken not to change HSE06's.", "The remaining notes are on the crystal's structure and ground state.", "Its volume ends 8% smaller than in the measured structure from which it began. The calculation leaves out thermal and zero-point expansion."]}, "run_times": {"this_property": ["HSE06 single point with band energies (52 atoms, 18 k-points, bands at 7 k-points): 25 s on 16 vCPUs (AMD EPYC).", "r²SCAN single point, 2 runs (52 atoms): 7 s (24 k-points) and 14 s (96 k-points) on 16 vCPUs (AMD EPYC).", "r²SCAN single point with band energies, 3 runs (52 atoms, 24 k-points): from 11 s (bands at 45 k-points) to 24 s (bands at 109 k-points) on 16 vCPUs (AMD EPYC), summing to 54 s.", "r²SCAN+SOC single point with band energies (52 atoms, 24 k-points, with a search for the band edges over many further k-points): 27 s on 16 vCPUs (AMD EPYC).", "Together these used 34 vCPU-minutes.", "Of these, the runs added for a study of the band edges with spin–orbit coupling (methods run: r²SCAN, r²SCAN+SOC) used 27 vCPU-minutes.", "A calculation may also rest on runs that weren't added for it."]}}